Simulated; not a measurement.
{"formula": "ZnS", "space_group": "P3m1", "property": "band gap", "method": {"name": "HSE06, without phonons or spin–orbit coupling, but for the values that name the coupling", "program": "dft", "known_error": "In our tests on 150 semiconductors to which it gave 1 to 4 eV, HSE06 missed the measured gap by 0.3 eV on average, and was up to about 1 eV too narrow in ionic ones."}, "structure": {"cell": {"a": 3.81, "c": 62.266}, "sites": [["Zn", "1a", 0, 0, 0], ["Zn", "1a", 0, 0, 0.1001], ["Zn", "1a", 0, 0, 0.2002], ["Zn", "1a", 0, 0, 0.3501], ["Zn", "1a", 0, 0, 0.5001], ["Zn", "1a", 0, 0, 0.6501], ["Zn", "1a", 0, 0, 0.8], ["Zn", "1b", "1/3", "2/3", 0.1501], ["Zn", "1b", "1/3", "2/3", 0.3001], ["Zn", "1b", "1/3", "2/3", 0.45], ["Zn", "1b", "1/3", "2/3", 0.5501], ["Zn", "1b", "1/3", "2/3", 0.7], ["Zn", "1b", "1/3", "2/3", 0.8499], ["Zn", "1b", "1/3", "2/3", 0.95], ["Zn", "1c", "2/3", "1/3", 0.0501], ["Zn", "1c", "2/3", "1/3", 0.2501], ["Zn", "1c", "2/3", "1/3", 0.4001], ["Zn", "1c", "2/3", "1/3", 0.6001], ["Zn", "1c", "2/3", "1/3", 0.75], ["Zn", "1c", "2/3", "1/3", 0.9], ["S", "1a", 0, 0, 0.0626], ["S", "1a", 0, 0, 0.1627], ["S", "1a", 0, 0, 0.3126], ["S", "1a", 0, 0, 0.4625], ["S", "1a", 0, 0, 0.6126], ["S", "1a", 0, 0, 0.7625], ["S", "1a", 0, 0, 0.9625], ["S", "1b", "1/3", "2/3", 0.1126], ["S", "1b", "1/3", "2/3", 0.2626], ["S", "1b", "1/3", "2/3", 0.4125], ["S", "1b", "1/3", "2/3", 0.5126], ["S", "1b", "1/3", "2/3", 0.6626], ["S", "1b", "1/3", "2/3", 0.8125], ["S", "1b", "1/3", "2/3", 0.9126], ["S", "1c", "2/3", "1/3", 0.0125], ["S", "1c", "2/3", "1/3", 0.2127], ["S", "1c", "2/3", "1/3", 0.3626], ["S", "1c", "2/3", "1/3", 0.5626], ["S", "1c", "2/3", "1/3", 0.7125], ["S", "1c", "2/3", "1/3", 0.8625]], "relaxed_in": "r²SCAN", "starting_structure": "a calculated one from the Materials Project"}, "values": {"band_gap_eV": 3.39, "gap_type": "direct", "valence_top_at": "Γ", "conduction_bottom_at": "Γ", "least_direct_gap_eV": 3.39, "band_gap_with_spin_orbit_eV": 3.37}, "measured": ["Measured on ZnS (β, F-43m): band gap 3.6 eV (0 K).", "Measured on ZnS (zinc-blende, F-43m): band gap 3.67 eV (298 K, direct, optical absorption).", "Measured on ZnS (sphalerite, F-43m): band gap 3.6 eV.", "Measured on ZnS (β, zincblende, F-43m): band gap 3.84 eV.", "Measured on ZnS (phase not stated): band gap 3.8 eV (n-type).", "Measured on ZnS (β, F-43m): band gap 3.66 eV."], "ground_state": {"method": "r²SCAN", "program": "dft", "energy_above_hull_meV_per_atom": 0, "band_gap_eV": 2.72, "magnetic_order": "none"}, "notes_on_the_results": {"notes": ["The gap with spin–orbit coupling is HSE06's, less the 0.02 eV that the coupling takes from the gap in r²SCAN on this structure."]}, "run_times": {"this_property": ["HSE06 single point with band energies (40 atoms, 36 k-points, bands at 1 k-point): 64 s on 32 vCPUs (AMD EPYC).", "r²SCAN+SOC single point with band energies (40 atoms, 36 k-points, with a search for the band edges over many further k-points): 3.1 min on 16 vCPUs (AMD EPYC).", "Together these used 84 vCPU-minutes.", "Of these, the runs added for a study of the band edges with spin–orbit coupling (methods run: r²SCAN+SOC) used 50 vCPU-minutes.", "A calculation may also rest on runs that weren't added for it."]}}